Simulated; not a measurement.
{"formula": "HfPtAu", "space_group": "P4/mmm", "property": "plasma frequency and Fermi velocity", "method": {"name": "r²SCAN", "program": "The DFT code and BoltzTraP2 26.3.1", "known_error": "In our tests on 28 metals, its plasma frequencies missed the measured ones by 13% in the median and were mostly too high, most of all in the magnets Fe and FeSn, at 1.7 and 2.6 times the measured."}, "notes": ["BoltzTraP2 interpolated the bands from 192 irreducible k-points. The sums over the Fermi surface are at 300 K, without spin–orbit coupling. The plasma frequency is Drude's, unscreened. All electrons are taken to have one mean free path λ, which isn't calculated. Correlations that make electrons heavier are left out."], "structure": {"cell": {"a": 3.501, "c": 8.646}, "sites": [["Hf", "1a", 0, 0, 0], ["Hf", "1d", 0.5, 0.5, 0.5], ["Pt", "2g", 0, 0, 0.337], ["Au", "2h", 0.5, 0.5, 0.1647]], "relaxed_in": "r²SCAN", "starting_structure": "a calculated one from the Open Quantum Materials Database"}, "values": {"plasma_frequency_eV": 4.31, "rms_fermi_velocity_1e5_m_per_s": 6.13, "resistivity_times_mean_free_path_1e-16_ohm_m2": 16.7, "lowest_plasma_frequency_eV": 3.4, "highest_plasma_frequency_eV": 4.7, "resistivity_times_mean_free_path_along_best_axis_1e-16_ohm_m2": 14.1, "resistivity_times_mean_free_path_along_worst_axis_1e-16_ohm_m2": 26.0}, "ground_state": {"method": "r²SCAN", "program": "dft", "energy_above_hull_meV_per_atom": 44, "magnetic_order": "none"}, "notes_on_the_results": {"notes": ["The plasma frequency is 4.70 eV in the ab plane and 3.40 along c, with a root mean square of 4.31. On their own k-mesh, these sums have 0.33 states per eV and atom at the Fermi level.", "The resistivity times λ is 14.1 × 10⁻¹⁶ Ω m² in the ab plane and 26.0 along c, with a harmonic mean of 16.7.", "The remaining notes are on the crystal's structure and ground state.", "The crystal lies 44 meV per atom above another structure of this formula, one from OQMD in space group P4/nmm."]}, "run_times": {"this_property": ["r²SCAN single point with band energies, 3 runs (6 atoms, 384 k-points): from 12 s (bands at 84 k-points) to 46 s (bands at 320 k-points) on 4 vCPUs (Intel Xeon), summing to 73 s.", "BoltzTraP2, band interpolation and Boltzmann transport, 2 runs (6 atoms, 2 bands): 5 s (192 irreducible k-points) and 6 s (84 irreducible k-points) on 4 vCPUs (Intel Xeon).", "Together these used 5.6 vCPU-minutes."]}}